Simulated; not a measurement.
{"formula": "BiV2O6", "space_group": "P-1", "property": "orbital make-up of the electronic states", "method": {"name": "r²SCAN+U (U = 1 eV on V), with Löwdin's projections of the states", "program": "our DFT code", "known_error": "In our tests on eleven compounds of Cr to Ni, VASP's U, which acts on other orbitals than our DFT code's, gave the d states 1 to 9 points more of the valence edge, in one made the lowest empty state another band's, and moved the d states' centre up by up to 0.4 eV and the anion's p down by up to 0.6 in the five where those were compared, while another choice of orbitals often changes a share by 10 to 60% of itself."}, "notes": ["Our DFT code projects the states on free atoms' orbitals, made orthogonal by Löwdin's method, and our own script averages over energy, so counts and shares are approximate.", "A shell's centre is the mean energy of the middle 80% of its filled states, over all its element's atoms, and its marks are the means around their 10% and 90% points. Its count includes its share of the bonds, so a formally empty shell has one too.", "What a shell has below the lowest energy that is counted, as in the 2s bands of N, O and F, is left out, so its count can be short.", "Energies are from the valence-band top, and states are counted down to −12 eV, or −17 for Bi 6s. A shell may have gaps between its marks, so its centre is a mean and needn't be a level. Weight in a distant band can pull a mark far out, and the centre too.", "The U lowers the filled states of the shell that it acts on and raises the empty ones, so these figures depend on its size.", "The shares of the highest filled and the lowest empty state are means over any states that are degenerate with them. Those within 0.3 eV can differ, since a flatter band nearby can outweigh that state.", "The rest of the states lies in shells that aren't named, such as most elements' outer s, or in no orbital, as between the atoms. Most metals' empty p shells aren't projected on, so their neighbours' counts and shares take in part of that weight.", "These states are calculated without spin–orbit coupling, which would split Bi 6p.", "The remaining notes are on the crystal's structure and ground state.", "r²SCAN+U can choose the wrong magnetic order, or give one to a crystal that really has none.", "A U can give moments to a compound with one d electron that really has none, as it does the metal SrVO₃, and VO₂, whose ions really pair.", "With a U, an order of the d orbitals can distort a crystal far more than it really does."], "caution": "The crystal's structure or ground state is in some doubt; see the notes after the results.", "structure": {"cell": {"a": 5.067, "b": 6.946, "c": 7.284, "alpha": 67.88, "beta": 70.97, "gamma": 81.3}, "sites": [["Bi", "1a", 0, 0, 0], ["Bi", "1f", 0.5, 0, 0.5], ["V", "2i", 0.0357, 0.3795, 0.2185], ["V", "2i", 0.4567, 0.615, 0.2815], ["O", "2i", 0.062, 0.8703, 0.7305], ["O", "2i", 0.188, 0.6816, 0.1703], ["O", "2i", 0.2228, 0.4225, 0.943], ["O", "2i", 0.2703, 0.5777, 0.5744], ["O", "2i", 0.3027, 0.317, 0.3305], ["O", "2i", 0.4284, 0.1298, 0.7652]], "relaxed_in": "r²SCAN+U (U = 1 eV on V)", "starting_structure": "a calculated one from the Alexandria database"}, "values": {"filled_shells": {"Bi 6s": {"electrons_per_atom": 1.8, "centre_eV": -9.06, "lower_mark_eV": -11.0, "upper_mark_eV": -1.6}, "Bi 6p": {"electrons_per_atom": 1.1, "centre_eV": -5.36, "lower_mark_eV": -6.6, "upper_mark_eV": -2.7}, "V 3d": {"electrons_per_atom": 2.9, "centre_eV": -4.53, "lower_mark_eV": -6.5, "upper_mark_eV": -0.8}, "O 2p": {"electrons_per_atom": 4.9, "centre_eV": -4.15, "lower_mark_eV": -6.4, "upper_mark_eV": -2.3}}, "shares_within_0.3_eV_of_the_valence_band_top_percent": {"V 3d": 64, "O 2p": 28, "Bi 6p": 3, "Bi 6s": 2, "the rest": 2}, "shares_within_0.3_eV_of_the_conduction_band_bottom_percent": {"V 3d": 75, "O 2p": 15, "Bi 6p": 7, "the rest": 3}, "shares_of_the_highest_filled_state_percent": {"V 3d": 60, "O 2p": 33, "Bi 6s": 3, "Bi 6p": 2, "the rest": 2}, "shares_of_the_lowest_empty_state_percent": {"V 3d": 79, "O 2p": 13, "Bi 6p": 6, "the rest": 2}}, "ground_state": {"method": "r²SCAN+U", "program": "our DFT code", "energy_above_hull_meV_per_atom": 61, "magnetic_order": "antiferromagnetic", "kind_of_order_is_decided_in_this_method": false}, "notes_on_the_results": {"notes": ["The remaining notes are on the crystal's structure and ground state.", "The crystal's relaxation began in space group C2/m with 9 atoms in the primitive cell, and didn't keep that symmetry.", "Against the structure on which the magnetic orders were first compared, the lowest one's relaxation shifts atoms by up to 0.06 Å.", "The electrons with a U may settle in several states, and this is the lowest that a search found in this cell.", "The ground state's band edges weren't searched for again with spin–orbit coupling, so its gap with that may be too wide."]}, "run_times": {"this_property": ["Our DFT code, r²SCAN+U single point with density of states (36 atoms, 90 k-points, 440-point k-mesh for the density of states, spin-polarised): 3.6 min on 16 vCPUs (AMD EPYC)."]}}